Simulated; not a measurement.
{"formula": "KCrP4O12", "space_group": "C2/m", "property": "relaxed structure and formation energy", "method": {"name": "r²SCAN+U (U = 1 eV on Cr)", "program": "dft", "known_error": "On oxides and halides with a U in our tests, it missed measured formation enthalpies by 0.03 eV per atom and volumes by 1% on average. Its competing phases and elements may have used any of our builds. Put on one zero, their energies agreed within 0.13 meV per atom in nine of ten, but about one magnetic run in fifty ended in another state."}, "notes": ["A learned potential took the relaxation's first steps, and DFT finished it. No distortion of lower symmetry was looked for, except any that an order of spins or orbitals brings, so the crystal may be unstable against one.", "The hull is built from a list of measured and predicted phases of these elements, in the same method. Most of those were relaxed by a learned potential and then loosely by DFT, which in a few left the potential's cell as it was.", "The energies of the metals with a U, and of O₂, F₂ and Cl₂, each have a shift that is fitted to measured formation enthalpies.", "A label such as P1 counts that element's sites, in the structure's order.", "The formation energy is relative to bcc K, Cr's fitted energy, black P (measured enthalpies usually start from red P or else from white P, which lies higher) and O₂'s fitted energy.", "Our list of phases has no other structure of this formula, so none was compared.", "In our tests on oxides, the gap in r²SCAN with a U missed measured ones by 0.5 eV on average, and was about as often too wide as too narrow.", "r²SCAN+U can choose the wrong magnetic order, or give one to a crystal that really has none."], "caution": "Some of these results are doubtful; see the notes after them.", "values": {"formation_energy_eV_per_atom": -2.469, "energy_above_hull_meV_per_atom": 0, "band_gap_eV": 3.47, "gap_is_direct": false, "least_direct_gap_eV": 3.49, "density_g_per_cm3": 2.57, "volume_Å3_per_atom": 14.6, "magnetic_order": "ferromagnetic", "kind_of_order_is_decided_in_this_method": false, "net_moment_μB_per_formula_unit": 3.0, "dimensions_of_bonding": 3, "is_polar": false, "nearest_neighbours_Å": {"P–O": 1.47, "Cr–O": 1.96, "K–O": 2.75}, "neighbours": {"K": "10 O (6 at 2.75 to 2.93 and 4 at 3.34 to 3.36 Å)", "Cr": "6 O (2 at 1.96 and 4 at 1.98 Å) [CrO₆ octahedron]", "P1 and P2": "4 O at 1.47 to 1.61 Å", "O1, O2 and O4": "2 P at 1.58 to 1.61 Å (123 to 136° apart)", "O3": "1 P at 1.47 Å and 3 K (1 at 2.75, 1 at 2.84 and 1 at 3.36 Å)", "O5": "1 P at 1.51 Å, 1 Cr at 1.96 Å (P–O–Cr 137°) and 1 K at 2.93 Å", "O6": "1 P at 1.49 Å and 1 Cr at 1.98 Å (P–O–Cr 131°)", "O7": "1 P at 1.50 Å, 1 Cr at 1.98 Å (P–O–Cr 135°) and 1 K at 3.34 Å"}, "shortest_distances_of_other_pairs_Å": {"K–P": 3.53, "K–K": 3.56}, "lowest_mixture_of_other_formulas": [{"formula": "CrP3O9", "space_group": "P2_1/c", "share_of_atoms": 0.722, "formation_energy_eV_per_atom": -2.431, "structure_is_from": "the Materials Project"}, {"formula": "KPO3", "space_group": "P2_1/c", "share_of_atoms": 0.278, "formation_energy_eV_per_atom": -2.539, "structure_is_from": "the Materials Project"}], "energy_above_that_mixture_meV_per_atom": -8}, "structure": {"cell": {"a": 16.937, "b": 12.275, "c": 5.157, "beta": 101.34}, "sites": [["K", "4i", 0.0907, 0, 0.7425], ["Cr", "4e", 0.25, 0.25, 0], ["P", "8j", 0.0769, 0.2221, 0.1649], ["P", "8j", 0.189, 0.3798, 0.4681], ["O", "4g", 0, 0.285, 0], ["O", "4i", 0.3415, 0, 0.6109], ["O", "8j", 0.0533, 0.1229, 0.289], ["O", "8j", 0.1077, 0.3149, 0.382], ["O", "8j", 0.1372, 0.2117, 0.9868], ["O", "8j", 0.2158, 0.3751, 0.7611], ["O", "8j", 0.25, 0.3472, 0.3069]], "relaxed_in": "r²SCAN+U (U = 1 eV on Cr)", "before_relaxation": {"source": "a guess, made by putting other elements into another crystal's structure, and relaxing or resizing it with learned potentials", "space_group": "C2/m", "cell": {"a": 17.052, "b": 12.362, "c": 5.206, "beta": 101.21}, "sites": [["K", "4i", 0.089, 0, 0.7357], ["Cr", "4e", 0.25, 0.25, 0], ["P", "8j", 0.0769, 0.2235, 0.1632], ["P", "8j", 0.1887, 0.3793, 0.4632], ["O", "4g", 0, 0.2836, 0], ["O", "4i", 0.3393, 0, 0.6027], ["O", "8j", 0.0545, 0.1257, 0.2914], ["O", "8j", 0.1067, 0.3184, 0.3709], ["O", "8j", 0.1374, 0.2126, 0.9879], ["O", "8j", 0.2152, 0.37, 0.7516], ["O", "8j", 0.2479, 0.3483, 0.2983]]}}, "notes_on_the_results": {"notes": ["Its formula gives only the ratio of its atoms. Judged by their distances, some form P8O24 groups.", "The lowest orders that were compared lie within 1 meV per magnetic atom of each other, so in this method the crystal would order only below about 10 K, if at all, unless other pairs of spins couple more strongly.", "Through its 6 O, Cr shares corners with 6 P. Through its 4 O, P1 shares corners with 1 Cr and 2 P (P–O–P 123 to 134°). Through its 4 O, P2 shares corners with 2 Cr and 2 P (P–O–P 134 to 136°). That count leaves out K.", "The relaxed crystal is itself among the listed phases, one built by analogy with a form of KGaP₄O₁₂.", "The magnetic order is undecided, since the lowest states are too close to rank with confidence.", "The gap depends on the order: in r²SCAN+U and on the same k-points, another state, with opposed spins and no net moment, has a gap that is 0.07 eV wider.", "Occupations of the d shells' natural orbitals, out of 1 for each spin, with U = 1 eV on Cr: Cr, majority 0.98 × 2, 0.97, 0.27, 0.26 and minority 0.22, 0.21, 0.09, 0.08, 0.07.", "The band gap is indirect, from Γ to the zone-boundary point k = (0, 0, 0.5). Both edges of the gap belong to the majority spin. The least direct gap within one spin lies at the zone-boundary point k = (1, 0, −0.5). Here k is in the reciprocal axes of the conventional cell."]}, "run_times": {"relaxation_and_ground_state": ["The learned potential PET-OMat, first guess at the structure, which DFT may not use (36 atoms): 8 s on 4 vCPUs (AMD EPYC).", "r²SCAN+U single point, 15 runs (spin-polarised): from 10 s (36 atoms, 24 k-points) to 48 s (36 atoms, 84 k-points) on 16 vCPUs (Intel Xeon), summing to 4.3 min.", "r²SCAN+U single point, 2 runs (36 atoms, 12 k-points, light settings): 15 s and 21 s (spin-polarised) on 4 vCPUs (Intel Xeon).", "r²SCAN+U relaxation (36 atoms, 24 k-points, spin-polarised, 7 steps): 32 s on 16 vCPUs (Intel Xeon).", "r²SCAN+U single point with band energies, 3 runs (36 atoms, 84 k-points, spin-polarised): from 41 s (bands at 53 k-points) to 69 s (bands at 79 k-points) on 16 vCPUs (Intel Xeon), summing to 2.8 min.", "Together these used 2.1 vCPU-hours."]}}